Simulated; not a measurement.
{"formula": "Dy4GaSbS9", "space_group": "Aea2", "property": "relaxed structure and ground state", "method": {"name": "PBE+D3", "program": "our DFT code", "in_general": "The crystal is relaxed with density functional theory in our DFT code, a plane-wave PAW code, using PBE+D3, with spin. That is PBE, a GGA functional, with the D3(BJ) correction for dispersion forces. DFT starts from a learned potential's guess (PET-MAD or PET-OMat) where that lies near the starting structure, and from the starting structure too where the guess goes far. A few collinear magnetic orders are tried wherever a moment survives, and the relaxation keeps the starting symmetry unless such an order lowers it. All this is at 0 K, for perfectly ordered crystals, without zero-point energy, spin–orbit coupling or a Hubbard U.", "caveats": ["Holding 4f in the core can leave false steps in formation energy against La and Lu, which keep it in the valence. We haven't measured them in PBE+D3. A frozen 4f shell overstates the lanthanides' contraction. In our r²SCAN tests against measured cells, insulators' volumes were typically 2% too large with Pr or Nd and 1 to 2% too small with Dy to Tm, against 0.5% too large with Y, La or Lu.", "Our PAW files hold the 4f electrons of Dy in the core, as those of a trivalent ion, so its 4f moments and levels are left out unless a method treats that shell by name."]}, "notes": ["Dy is calculated as trivalent, with its 4f electrons held in the core, so their moment and levels are left out. Its PAW file is pslibrary's, regenerated by Quantum ESPRESSO 7.5's atomic code with an added f projector that was set by agreement with VASP.", "Holding 4f in the core can leave false steps in formation energy against La and Lu, which keep it in the valence. We haven't measured them in PBE+D3. A frozen 4f shell overstates the lanthanides' contraction. In our r²SCAN tests against measured cells, insulators' volumes were typically 2% too large with Pr or Nd and 1 to 2% too small with Dy to Tm, against 0.5% too large with Y, La or Lu."], "values": {"volume_Å3_per_atom": 21.18, "density_g_per_cm3": 5.91, "formation_energy_eV_per_atom": -1.657, "band_gap_eV": 2.17, "least_direct_gap_eV": 2.24, "magnetic_order_without_4f_moments": "none"}, "structure": {"cell": {"a": 13.391, "b": 13.673, "c": 13.883}, "sites": [["Dy", "8b", 0.1017, 0.1726, 0], ["Dy", "8b", 0.1026, 0.109, 0.4501], ["Dy", "8b", 0.1835, 0.1664, 0.7181], ["Dy", "8b", 0.1848, 0.3909, 0.4909], ["Ga", "8b", 0.091, 0.3951, 0.2269], ["Sb", "8b", 0.1138, 0.4181, 0.7579], ["S", "4a", 0, 0, 0.0082], ["S", "4a", 0, 0, 0.6306], ["S", "8b", 0.011, 0.197, 0.8215], ["S", "8b", 0.0666, 0.253, 0.5763], ["S", "8b", 0.0816, 0.0962, 0.2513], ["S", "8b", 0.1005, 0.4079, 0.9356], ["S", "8b", 0.1916, 0.3011, 0.131], ["S", "8b", 0.1971, 0.49, 0.3169], ["S", "8b", 0.243, 0.2339, 0.3849], ["S", "8b", 0.248, 0.0567, 0.0713]], "relaxed_in": "PBE+D3", "starting_structure": "a measured one from the Crystallography Open Database", "before_relaxation": {"space_group": "Aea2", "cell": {"a": 13.476, "b": 13.81, "c": 14.011}, "sites": [["Dy", "8b", 0.1007, 0.1714, 0], ["Dy", "8b", 0.1037, 0.1111, 0.448], ["Dy", "8b", 0.183, 0.1655, 0.717], ["Dy", "8b", 0.1869, 0.3905, 0.4901], ["Ga", "8b", 0.0917, 0.3945, 0.2268], ["Sb", "8b", 0.113, 0.4199, 0.7597], ["S", "4a", 0, 0, 0.0085], ["S", "4a", 0, 0, 0.6344], ["S", "8b", 0.0104, 0.1956, 0.8212], ["S", "8b", 0.0681, 0.2534, 0.5738], ["S", "8b", 0.0818, 0.0944, 0.2499], ["S", "8b", 0.0991, 0.4103, 0.9335], ["S", "8b", 0.1902, 0.301, 0.1311], ["S", "8b", 0.1966, 0.4888, 0.3156], ["S", "8b", 0.2453, 0.2338, 0.3845], ["S", "8b", 0.2485, 0.0574, 0.0693]]}}, "measured": ["Measured at an unlisted temperature: a = 13.476 Å, b = 13.810 Å and c = 14.011 Å (Chen et al., Journal of the American Chemical Society, 2011; COD 4105843). The relaxed volume is 2.5% smaller. In the measured cell, the relaxed fractional coordinates put every atom within 0.07 Å of its measured place."], "notes_on_the_results": {"notes": ["Relaxed Dy₄GaSbS₉: space group Aea2, 60 atoms in the primitive cell, 21.18 Å³ per atom, 5.91 g/cm³", "Neighbours: Dy1 has 7 S (6 at 2.69 to 2.80 and 1 at 3.34 Å) [1 more S at 3.65 Å]. Dy2 has 9 S (6 at 2.68 to 2.78 and 3 at 3.22 to 3.64 Å). Dy3 has 8 S (6 at 2.68 to 2.78 and 2 at 3.32 to 3.56 Å). Dy4 has 7 S at 2.67 to 2.99 Å [1 more S at 3.72 Å]. Ga has 4 S (1 at 2.27, 2 at 2.29 and 1 at 2.31 Å) [GaS₄ tetrahedron, angles 106 to 112°]. Sb has 4 S (2 at 2.48, 1 at 2.62 and 1 at 2.84 Å) [SbS₄, all to one side, with angles of 78 to 158°]. S1 has 4 Dy (2 at 2.73 and 2 at 2.90 Å). S2 has 2 Ga at 2.31 Å (109° apart) and 4 Dy (2 at 3.22 and 2 at 3.56 Å). S3 has 1 Ga at 2.27 Å and 3 Dy (1 at 2.75, 1 at 2.78 and 1 at 3.54 Å). S4 and S9 have 4 Dy at 2.68 to 2.78 Å. S5 has 2 Sb at 2.48 and 2.62 Å and 2 Dy at 2.78 and 3.32 Å. S6 has 1 Sb at 2.48 Å and 4 Dy at 2.74 to 3.34 Å. S7 has 1 Ga at 2.29 Å and 3 Dy (1 at 2.77, 1 at 2.80 and 1 at 2.83 Å). S8 has 1 Ga at 2.29 Å, 2 Dy at 2.78 Å and 1 Sb at 2.84 Å. S10 has 4 Dy (1 at 2.67, 1 at 2.69 and 2 at 2.71 Å). The shortest Dy–Sb distance is 3.61 Å, Ga–Ga 3.77 Å, Dy–Ga 3.77 Å, Sb–Sb 3.78 Å, Dy–Dy 3.94 Å and Ga–Sb 3.99 Å.", "Formation energy: −1.657 eV per atom, from hcp Dy (space group P6_3/mmc), α-Ga (space group Cmce), rhombohedral Sb (space group R-3m) and orthorhombic S₈ (space group Fddd).", "Magnetism: no moments survive from a start with parallel spins. Dy's 4f moment is left out, since its 4f electrons are held in the core.", "Band gap (PBE+D3): 2.17 eV, indirect, from a point near k = (0.33, 0, 0) to the zone-boundary point k = (0, 0, 1). The least direct gap is 2.24 eV, at a point near k = (0.33, 0, 0). Here k is in the reciprocal axes of the conventional cell."]}, "run_times": {"this_calculation": ["The learned potential PET-OMat, first guess at the structure, which DFT may not use (60 atoms): 9 s on 4 vCPUs (Intel Xeon).", "Our DFT code, PBE+D3 single point, 2 runs (60 atoms): 49 s (32 k-points) and 3.5 min (8 k-points, spin-polarised) on 16 vCPUs.", "Our DFT code, PBE+D3 relaxation (60 atoms, 8 k-points, 7 steps): 2.5 min on 16 vCPUs (AMD EPYC).", "Our DFT code, PBE+D3 single point with band energies, 2 runs (60 atoms, 8 k-points): 3.1 min (bands at 25 k-points) and 8.5 min (bands at 47 k-points) on 16 vCPUs.", "s-dftd3, D3 dispersion energies at several volumes (60 atoms): 1 s on 4 vCPUs (Intel Xeon).", "Together these used 4.9 vCPU-hours."]}}